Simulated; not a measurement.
{"series": "Guests making the same hops into vacancies of amorphous Ta₅₀N₃₂O₁₈, in which only the guest changes", "guest": "Ga", "host": "amorphous Ta₅₀N₃₂O₁₈", "what": "One Ga atom on a site of Ta, hopping into a vacancy of that site's element beside it. A real glass needn't diffuse by vacancies, which can close up, above all when it's warm.", "method": "Plane-wave PAW DFT in our DFT code, in neutral cells at the host's own lattice, with a Gaussian smearing of 0.1 eV and no vibrational terms. r²SCAN relaxed the atoms to about 0.025 eV/Å, and ran climbing-image elastic bands to 0.06, at the one k-point (¼, ¼, ¼) and without the program's default test that a top has only one unstable direction. Its energies are single points with a search for lower electronic states, on a shifted 2×2×2 mesh, with a smooth cutoff centred on 540 eV, and are extrapolated to no smearing. PBEsol and RPBE have the same structures, scaled to the host's volume in that functional, with no relaxation or search of their own, so a very low barrier can come out negative. They start from r²SCAN's state, or for a foreign guest from V to Ni afresh, with a moment on it.", "search": "The learned potential PET-MAD-S 1.6 tried 24 random vacancies, each with up to three of its nearest like atoms. 22 stayed open at both ends of a hop with a barrier, and each took its easiest such hop. r²SCAN ran 12 of them for the host's own atom, and these are among those that it confirmed. So they aren't a fair sample of all its sites, and probably favour that atom over a guest. A guest starts from that atom's band. The potential also relaxed three bowed paths for it, and r²SCAN ran the lowest that went another way, if that was about as low. Other neighbours' hops, and the vacancy's way back round the guest, weren't tried.", "definitions": "The substitution energy is that of exchanging a host atom for the guest, with both elements as reservoirs. It and the binding count from any lower state to which the host relaxed once its atom was put back (host_settled_by_eV). A vacancy's formation energy is against its own element too. The binding is positive where the guest makes the vacancy cheaper to form. The barrier is the path's top over its start. The activation over the host's own atom is the guest's barrier, less that atom's on the same hop and less the binding. An element's reference is its crystal, relaxed in each functional: orthorhombic (α) Ga; body-centred cubic Ta. A rate is (kT/h) exp(−barrier/kT), with that prefactor assumed, for a guest that is already at the start. It ignores the hop back, and so is no rate of diffusion. Neighbours lie within 0.45 Å of the sum of the two covalent radii. Charges and volumes are Bader's, and are null where the program warned of unstable basins at or beside the guest, and for Be, whose charges proved erratic. Moments are Hirshfeld's, and in a host that is otherwise no magnet a small one on the cell alone may be an artefact. atoms_near lists those within 3.6 Å of the guest, by their x, y and z from it in Å. band is at the one k-point, and gives each image's distance of the guest from its start in Å, and its energy in eV. Of the other bands, an unfinished one was usually stopped as too high, so its top is no saddle, and one to no well ends under 0.05 eV below its top. band's_warnings are the program's own codes. estimated_change_at_a_relaxed_volume_eV comes from the pressures and the bulk modulus, and isn't included in any value.", "lab_check": "This sort of host hasn't been checked. In metallic glasses, changes between guests in the main method's mean activation over the host's own atom missed those in measured activation energies of diffusion by 105% of their size.", "known_errors": "Sites differ, and one guest's barriers in one host scatter by a median 60% of their mean. A missed path leaves a barrier too high. Twice as many bowed paths from another seed moved 48 barriers by a mean of 0.000 eV (0.0% of their mean size). Going from the one k-point to the mesh moved 1309 barriers of voids and vacancies by a mean of 0.05 eV (5% of their mean size), and a 3×3×3 mesh then moved 16 voids' barriers by a mean of 0.02 eV (1% of their mean size). VASP's r²SCAN, on the same structures, differed from 23 barriers by a mean of 0.005 eV (0.5% of their mean size). The test of a top's order left 13 voids' barriers unchanged, 12 of them in metallic glasses. Three more, in trial cells of nitrides, gave no comparison, as the repeat found a lower start. No larger cell was tried.", "the_host": {"cells": "3 periodic cells with no surface, chosen from four or five for a low energy and no strong Bragg peak, though so small a cell can be partly ordered or demixed. Learned potentials quenched them from the melt (NEP89, under 1 GPa, at about 100 and 600 K/ps; PET-MAD-S 1.6 at about 300 K/ps), with springs to keep hot anions from pairing. The learned PET-MAD-S 1.6 annealed each briefly and kept whichever of 410 or more local disturbances, swaps of unlike atoms among them, lowered it, and r²SCAN relaxed it to about zero stress. Such a glass can still settle further, and a deposited film can be more porous, less pure or crystalline.", "atoms_in_a_cell": {"N": 36, "O": 20, "Ta": 56}, "in_r²SCAN_without_spin": {"density_g_cm3": 13.16, "one_cell's_rough_bulk_modulus_GPa": 230, "states_at_the_Fermi_level_per_eV_and_atom": 0.28, "mean_Bader_charges_e": {"N": -1.71, "O": -1.29, "Ta": 1.56}}}, "over_the_hops": {"on_Ta_sites": {"substitution_energy_eV": {"count": 4, "mean": {"PBEsol": 1.24, "RPBE": 1.13}, "r²SCAN's_range": [0.54, 2.29], "r²SCAN's_standard_error": 0.38, "methods'_agreement_beyond_0.05_eV": {"on_each_member's_sign": {"agree": 4, "disagree": 0}, "on_each_pair's_order": {"agree": 6, "disagree": 0}}}, "activation_over_the_host's_own_atom_eV": {"count": 2, "mean": {"r²SCAN": -0.96, "PBEsol": -0.91, "RPBE": -0.81}, "r²SCAN's_range": [-0.51], "r²SCAN's_standard_error": 0.45, "methods'_agreement_beyond_0.05_eV": {"on_each_member's_sign": {"agree": 2, "disagree": 0}, "on_each_pair's_order": {"agree": 1, "disagree": 0}}}}}, "hops": [{"hop": 1, "cell": 1, "between_sites_of": "Ta", "substitution_energy_eV": {"r²SCAN": 2.29, "PBEsol": 2.13, "RPBE": 2.0}, "activation_over_the_host's_own_atom_eV": {"PBEsol": -1.2, "RPBE": -1.28}, "barrier_of_the_host's_own_atom_eV": {"r²SCAN": 2.1, "PBEsol": 2.14, "RPBE": 1.8}, "vacancy's_formation_energy_with_no_guest_eV": {"r²SCAN": 0.29, "PBEsol": 0.33, "RPBE": -0.15}, "in_r²SCAN": {"with_no_vacancy": {"distance_from_the_site_Å": 0.2, "neighbours": {"N": {"count": 3, "shortest_Å": 1.98, "mean_Å": 2.17}, "Ta": {"count": 9, "shortest_Å": 2.69, "mean_Å": 3.1}}, "charge_e": 0.9, "volume_Å³": 11.4, "moment_μB": 0.0}, "at_the_start": {"neighbours": {"N": {"count": 4, "shortest_Å": 1.96, "mean_Å": 2.04}, "Ta": {"count": 6, "shortest_Å": 2.78, "mean_Å": 3.03}}, "charge_e": 1.36, "volume_Å³": 10.2, "moment_μB": 0.0, "atoms_near": "N -0.97 1.67 -0.29; N 1.62 -0.98 -0.78; N 0.65 -0.70 1.84; N -1.08 -1.79 0.01; Ta -1.58 -1.01 -2.06; Ta 1.07 0.23 -2.60; Ta 0.53 -2.80 -1.12; O 1.21 2.13 -1.91; N -0.13 1.83 2.54; Ta -2.92 -0.97 0.65; Ta 1.89 1.12 2.30; Ta 2.60 -1.62 0.92; O 1.79 2.70 0.66; N -3.11 0.21 -1.13; O 3.20 0.55 0.86; Ta -0.36 3.23 0.89; Ta -0.35 -2.71 2.02; Ta -0.71 2.69 -2.20; Ta -0.68 0.04 3.48"}, "at_the_top": {"neighbours": {"N": {"count": 1, "shortest_Å": 2.0, "mean_Å": 2.0}, "O": {"count": 3, "shortest_Å": 1.95, "mean_Å": 1.95}, "Ta": {"count": 5, "shortest_Å": 2.81, "mean_Å": 3.05}}, "charge_e": 1.58, "volume_Å³": 9.9, "moment_μB": 0.0, "atoms_near": "O 1.53 -0.34 1.15; O 0.10 1.85 0.63; O -0.67 0.83 -1.64; N -0.09 -1.94 -0.47; O 1.45 -0.79 -2.22; Ta -0.87 -1.10 -2.43; Ta 0.06 -0.26 2.83; N -2.81 0.43 -0.13; Ta -2.07 2.02 1.15; Ta 0.71 -2.77 1.26; O 1.98 2.10 -1.31; N -1.07 -2.02 2.35; Ta 0.33 3.17 -1.01; N -2.01 0.57 2.68; Ta -2.59 1.68 -1.65"}, "moving_most_across_the_top": "the guest", "at_the_end": {"neighbours": {"O": {"count": 5, "shortest_Å": 1.87, "mean_Å": 1.97}, "Ta": {"count": 4, "shortest_Å": 2.97, "mean_Å": 3.06}}, "charge_e": 1.97, "volume_Å³": 7.5, "moment_μB": 0.0}, "jump_Å": 3.58, "neighbours_left_behind": 9, "other_atoms_that_moved_over_1_Å": [], "band": [[0.0, 0.0], [0.0, 0.04], [0.0, 0.01], [0.5, 0.36], [1.3, 0.76], [2.1, 1.0], [3.1, 0.01], [3.2, 0.05], [3.3, -0.14], [3.5, -0.14], [3.6, -0.01]], "band's_warnings": ["neb_end_point"], "moved_with_spin": false, "rise_in_the_cell's_pressure_from_start_to_top_GPa": 1.82, "estimated_change_at_a_relaxed_volume_eV": {"barrier": 0.03}}}, {"hop": 2, "cell": 1, "between_sites_of": "Ta", "substitution_energy_eV": {"r²SCAN": 0.54, "PBEsol": 0.68, "RPBE": 0.47}, "activation_over_the_host's_own_atom_eV": {"r²SCAN": -0.51, "PBEsol": -0.62, "RPBE": -0.35}, "barrier_of_the_host's_own_atom_eV": {"r²SCAN": 1.73, "PBEsol": 1.81, "RPBE": 1.76}, "vacancy's_formation_energy_with_no_guest_eV": {"r²SCAN": 1.15, "PBEsol": 1.38, "RPBE": 0.66}, "in_r²SCAN": {"with_no_vacancy": {"distance_from_the_site_Å": 0.4, "neighbours": {"N": {"count": 1, "shortest_Å": 2.2, "mean_Å": 2.2}, "Ta": {"count": 9, "shortest_Å": 2.68, "mean_Å": 2.91}}, "charge_e": -0.08, "volume_Å³": 15.3, "moment_μB": 0.0}, "at_the_start": {"neighbours": {"N": {"count": 2, "shortest_Å": 2.02, "mean_Å": 2.05}, "Ta": {"count": 9, "shortest_Å": 2.8, "mean_Å": 3.01}}, "charge_e": 0.32, "volume_Å³": 14.7, "moment_μB": 0.0, "atoms_near": "N 1.29 1.55 -0.07; N -1.84 0.77 0.60; Ta 2.08 0.74 1.71; Ta -2.68 -1.05 -0.14; Ta -0.59 -2.81 -0.28; Ta -0.61 -0.09 -2.83; N -1.55 -2.01 1.44; Ta 0.38 2.36 -1.80; Ta 2.79 0.42 -1.20; Ta 2.33 -1.87 0.84; Ta -1.74 -0.21 2.59; N -0.22 -2.05 -2.43; N -2.58 -0.38 -2.06; Ta -2.54 1.66 -1.36; Ta 1.79 -1.98 -2.30; O 1.54 -3.14 -0.62; Ta 0.15 -2.56 2.48"}, "at_the_top": {"neighbours": {"N": {"count": 2, "shortest_Å": 1.86, "mean_Å": 1.91}, "Ta": {"count": 4, "shortest_Å": 2.49, "mean_Å": 2.94}}, "charge_e": 0.69, "volume_Å³": 15.2, "moment_μB": 0.0, "atoms_near": "N -1.83 0.12 -0.31; N 1.43 0.92 -0.98; Ta 2.33 0.00 0.89; Ta -1.85 -1.01 1.81; N -1.42 -2.65 0.52; Ta 0.45 1.71 -2.69; Ta -2.58 -1.73 -1.03; Ta 0.79 0.29 3.34; Ta -2.47 1.00 -2.26; N -1.15 2.80 -1.77; Ta 2.86 -0.26 -2.07; N -0.32 -1.71 3.09; N 2.11 -2.17 1.94; Ta 0.26 -3.23 1.57"}, "moving_most_across_the_top": "the guest", "at_the_end": {"neighbours": {"N": {"count": 2, "shortest_Å": 1.95, "mean_Å": 2.12}, "Ta": {"count": 6, "shortest_Å": 2.61, "mean_Å": 2.86}}, "charge_e": 0.38, "volume_Å³": 14.4, "moment_μB": 0.0}, "jump_Å": 2.21, "neighbours_left_behind": 7, "other_atoms_that_moved_over_1_Å": [], "band": [[0.0, 0.0], [0.2, 0.07], [0.4, 0.31], [0.6, 0.58], [0.9, 0.89], [1.1, 0.97], [1.3, 0.91], [1.6, 0.69], [1.8, 0.51], [2.0, 0.34], [2.2, 0.3]], "moved_with_spin": false, "rise_in_the_cell's_pressure_from_start_to_top_GPa": 0.39, "estimated_change_at_a_relaxed_volume_eV": {"barrier": 0.01}}}, {"hop": 3, "cell": 2, "between_sites_of": "Ta", "no_barrier": "From both sites the guest relaxed to within 1 Å of one place, so it makes no hop between them.", "no_binding": "The guest's places with and without the vacancy are 1.1 Å apart, so the difference between two sites might count as binding.", "substitution_energy_eV": {"r²SCAN": 0.89, "PBEsol": 0.91, "RPBE": 0.83}, "barrier_of_the_host's_own_atom_eV": {"r²SCAN": 0.73, "PBEsol": 0.62, "RPBE": 0.75}, "vacancy's_formation_energy_with_no_guest_eV": {"r²SCAN": 0.76, "PBEsol": 0.92, "RPBE": 0.44}, "in_r²SCAN": {"with_no_vacancy": {"distance_from_the_site_Å": 0.2, "neighbours": {"N": {"count": 2, "shortest_Å": 1.9, "mean_Å": 2.06}, "Ta": {"count": 8, "shortest_Å": 2.57, "mean_Å": 2.88}}, "charge_e": 0.42, "volume_Å³": 12.4, "moment_μB": 0.0}, "at_the_start": {"neighbours": {"N": {"count": 3, "shortest_Å": 1.95, "mean_Å": 2.03}, "Ta": {"count": 4, "shortest_Å": 2.77, "mean_Å": 2.89}}, "charge_e": 0.92, "volume_Å³": 12.9, "moment_μB": 0.0, "atoms_near": "N 0.22 0.02 1.93; N -1.43 -1.38 -0.42; N 1.95 -0.78 0.10; Ta -1.72 -0.41 -2.13; Ta 2.49 1.23 -0.13; Ta 0.19 1.84 -2.22; O 1.85 0.65 -2.13; Ta 1.96 -1.19 2.10; O -2.73 1.65 0.47; O 0.61 -3.17 -0.15; N -1.18 3.05 -0.84; Ta 1.24 1.71 2.64; Ta 0.58 3.38 0.32; N -0.57 2.76 2.06; Ta -0.51 -3.02 -1.87"}}}, {"hop": 4, "cell": 3, "between_sites_of": "Ta", "no_binding": "The guest's places with and without the vacancy are 1.4 Å apart, so the difference between two sites might count as binding.", "doubts": ["Some of these results are doubtful; see the notes after them."], "substitution_energy_eV": {"r²SCAN": 0.95, "PBEsol": 1.23, "RPBE": 1.21}, "barrier_of_the_host's_own_atom_eV": {"PBEsol": 1.34, "RPBE": 1.49}, "vacancy's_formation_energy_with_no_guest_eV": {"r²SCAN": -0.07, "PBEsol": 0.82, "RPBE": -0.15}, "in_r²SCAN": {"with_no_vacancy": {"distance_from_the_site_Å": 0.3, "neighbours": {"N": {"count": 1, "shortest_Å": 2.15, "mean_Å": 2.15}, "Ta": {"count": 8, "shortest_Å": 2.65, "mean_Å": 2.78}}, "charge_e": -0.35, "volume_Å³": 15.5, "moment_μB": 0.0}, "at_the_start": {"neighbours": {"N": {"count": 2, "shortest_Å": 1.89, "mean_Å": 1.94}, "O": {"count": 1, "shortest_Å": 1.9, "mean_Å": 1.9}, "Ta": {"count": 6, "shortest_Å": 2.67, "mean_Å": 2.99}}, "volume_Å³": 10.9, "moment_μB": 0.0, "atoms_near": "N 1.47 1.19 -0.12; O 0.61 -1.80 0.05; N -1.99 0.03 0.01; Ta 1.10 1.53 1.90; Ta -1.76 0.59 2.05; N -0.48 -1.05 -2.53; O -1.49 -1.51 1.88; Ta 0.57 -1.77 2.25; Ta 1.16 2.25 -1.87; N -0.33 3.07 -0.66; Ta -0.83 -2.71 -1.47; Ta -2.52 -0.23 -1.99; Ta -2.84 -1.94 0.31; N -0.11 0.73 3.44"}, "at_the_top": {"neighbours": {"N": {"count": 2, "shortest_Å": 1.94, "mean_Å": 2.12}, "O": {"count": 1, "shortest_Å": 1.95, "mean_Å": 1.95}, "Ta": {"count": 6, "shortest_Å": 2.73, "mean_Å": 2.95}}, "charge_e": 0.9, "volume_Å³": 12.5, "moment_μB": 0.0, "atoms_near": "N 1.56 1.14 -0.04; O 0.73 -1.80 0.15; N -2.30 0.02 0.24; Ta 1.18 1.49 1.96; N -0.36 -1.07 -2.50; Ta -1.75 0.54 2.15; O -1.38 -1.54 1.93; Ta -2.35 -0.25 -1.79; Ta 0.68 -1.76 2.32; Ta -0.69 -2.70 -1.35; Ta 1.25 2.21 -1.78; N -0.22 3.08 -0.57; Ta -2.78 -2.05 0.41; N -0.03 0.64 3.45; N -0.53 1.82 -3.00; Ta -1.11 3.23 1.11"}, "moving_most_across_the_top": "N, 2.3 Å from the guest", "at_the_end": {"neighbours": {"N": {"count": 3, "shortest_Å": 1.95, "mean_Å": 2.16}, "O": {"count": 1, "shortest_Å": 1.9, "mean_Å": 1.9}, "Ta": {"count": 7, "shortest_Å": 2.74, "mean_Å": 3.05}}, "charge_e": 1.32, "volume_Å³": 10.5, "moment_μB": 0.0}, "jump_Å": 1.75, "neighbours_left_behind": 5, "other_atoms_that_moved_over_1_Å": ["N 1.3"], "band": [[0.0, 0.0], [0.1, 0.09], [0.1, 0.25], [0.2, -0.19], [0.2, -1.14], [0.2, -1.29], [0.3, -1.19], [0.6, -0.81], [1.0, -0.05], [1.4, 0.19], [1.8, 0.13]], "band's_warnings": ["neb_end_point"], "moved_with_spin": false, "rise_in_the_cell's_pressure_from_start_to_top_GPa": -0.07, "estimated_change_at_a_relaxed_volume_eV": {"barrier": 0.0}}, "notes_on_the_results": {"doubts": ["The motion across the top is chiefly that of other atoms, so the barrier of the hopping atom's own step may differ.", "Between its ends the band dips 1.3 eV below both, so the barrier isn't that of leaving the lowest state on the way.", "The end lies under 0.05 eV below the top, on the band or in the single points, so the guest may fall straight back."]}}], "run_times": ["r²SCAN relaxations and elastic bands in our DFT code, for a hop into a vacancy, 4 runs (111 atoms): 40 to 63 s each on one H200.", "searches for lower electronic states, and single points in r²SCAN, PBEsol and RPBE, in our DFT code, 6 runs (111 to 112 atoms): 53 to 161 s each on one H200.", "a search for paths on the learned potential PET-MAD-S 1.6, 4 runs (111 atoms): 97 to 789 s each on 4 vCPUs (AMD EPYC).", "r²SCAN relaxations and elastic bands in our DFT code, for a hop into a vacancy, 4 runs (111 atoms): 21 to 56 s each on one H100.", "searches for lower electronic states, and single points in r²SCAN, PBEsol and RPBE, in our DFT code, 9 runs (111 to 112 atoms): 49 to 168 s each on one H100.", "r²SCAN relaxations in our DFT code, of a guest on the host's site, 4 runs (112 atoms): 289 to 879 s each on 8 vCPUs (AMD EPYC, AMD EPYC 9755).", "r²SCAN relaxation of an element's crystal in our DFT code, 2 runs (1 to 4 atoms): 19 to 44 s each on 8 vCPUs (AMD EPYC, AMD EPYC 9755).", "PBEsol relaxation of an element's crystal in our DFT code, 2 runs (1 to 4 atoms): 14 to 45 s each on 8 vCPUs (AMD EPYC).", "RPBE relaxation of an element's crystal in our DFT code, 2 runs (1 to 4 atoms): 14 to 47 s each on 8 vCPUs (AMD EPYC)."]}